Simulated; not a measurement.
{"formula": "Nb14MoAl", "space_group": "P4/mmm", "property": "electric field gradients and quadrupole couplings", "method": {"name": "r²SCAN", "program": "dft", "known_error": "In our tests on 74 crystals, 83 quadrupole couplings of various elements lay typically 10% from the measured ones, and within 25% four times in five, though small ones can be far off."}, "notes": ["The gradients are for atoms at rest. Vzz is the tensor's principal value of largest size. A coupling is the size of eQVzz/h, for the isotope's tabulated quadrupole moment Q (Stone, IAEA, INDC(NDS)-0833, 2021). A site's number counts its element's sites in the structure's order."], "caution": "Some of these results are doubtful; see the notes after them.", "structure": {"cell": {"a": 6.567, "c": 6.581}, "sites": [["Nb", "1a", 0, 0, 0], ["Nb", "1c", 0.5, 0.5, 0], ["Nb", "2e", 0, 0.5, 0.5], ["Nb", "2f", 0, 0.5, 0], ["Nb", "8r", 0.2457, 0.2457, 0.2517], ["Mo", "1b", 0, 0, 0.5], ["Al", "1d", 0.5, 0.5, 0.5]], "relaxed_in": "r²SCAN", "starting_structure": "a calculated one from the Alexandria database"}, "values": {"sites": {"Nb1": {"Vzz_1e21_V_per_m2": null}, "Nb2": {"Vzz_1e21_V_per_m2": 4.64, "asymmetry": 0.0, "isotope": "93Nb", "quadrupole_coupling_size_MHz": 35.9, "highest_NQR_line_MHz": 5.99}, "Nb3": {"Vzz_1e21_V_per_m2": 5.96, "asymmetry": 0.07, "isotope": "93Nb", "quadrupole_coupling_size_MHz": 46.1, "highest_NQR_line_MHz": 7.68}, "Nb4": {"Vzz_1e21_V_per_m2": 1.4, "asymmetry": 0.12, "isotope": "93Nb", "quadrupole_coupling_size_MHz": 10.8, "highest_NQR_line_MHz": 1.8}, "Nb5": {"Vzz_1e21_V_per_m2": 2.97, "asymmetry": 0.71, "isotope": "93Nb", "quadrupole_coupling_size_MHz": 23.0, "highest_NQR_line_MHz": 3.67}, "Mo": {"Vzz_1e21_V_per_m2": 1.9, "asymmetry": 0.0, "isotope": "95Mo", "quadrupole_coupling_size_MHz": 1.01, "highest_NQR_line_MHz": 0.304}, "Al": {"Vzz_1e21_V_per_m2": 0.0}}}, "ground_state": {"method": "r²SCAN", "program": "dft", "energy_above_hull_meV_per_atom": 33, "magnetic_order": "none"}, "notes_on_the_results": {"notes": ["In 10²¹ V/m², Vzz comes out as −1.27 (asymmetry 0.00) at Nb1. That isn't given as a value, since it changes much with the k-points.", "At Al, Vzz is under 0.005 in size, and is counted as zero.", "At Nb2, Nb3, Nb4, Nb5 and Mo, a coarser mesh of k-points may change the gradient by up to a quarter, or by 0.04 × 10²¹ V/m² where it is small."]}, "run_times": {"this_property": ["r²SCAN single point with electric field gradients (16 atoms, 686 k-points): 8 s on 16 vCPUs (AMD EPYC).", "r²SCAN single point with electric field gradients (16 atoms, 320 k-points): 35 s on 4 vCPUs (Intel Xeon).", "Together these used 4.5 vCPU-minutes."]}}